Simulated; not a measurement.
{"formula": "Ag10In6Ga", "space_group": "P-31m", "property": "orbital make-up of the electronic states", "method": {"name": "r²SCAN, with Löwdin's projections of the states", "program": "our DFT code", "known_error": "In our tests on 61 crystals, our DFT code and VASP agreed within 0.05 eV on a centre and 1 point on a share nine times in ten, but another choice of orbitals often changes a share by 10 to 60% of itself, and typically moves a centre by 0.1 eV, or by 0.3 for an early metal's d and 0.7 for a metal's p."}, "notes": ["Our DFT code projects the states on free atoms' orbitals, made orthogonal by Löwdin's method, and our own script averages over energy, so counts and shares are approximate.", "A shell's centre is the mean energy of the middle 80% of its filled states, over all its element's atoms, and its marks are the means around their 10% and 90% points. Its count includes its share of the bonds, so a formally empty shell has one too.", "Energies are from the Fermi level, and states are counted down to −12 eV, or −17 for In 5s, In 5p, Ga 4s and Ga 4p. A shell may have gaps between its marks, so its centre is a mean and needn't be a level. Weight in a distant band can pull a mark far out, and the centre too.", "Densities of states are of both spins, and are converged to about 5%, except beside narrow peaks and in dips. Those at the Fermi level are averaged over about 0.1 eV, so beside a steep edge they take in its tail.", "The rest of the states lies in shells that aren't named, such as most elements' outer s, or in no orbital, as between the atoms. Most metals' empty p shells aren't projected on, so their neighbours' counts and shares take in part of that weight.", "These states are calculated without spin–orbit coupling, which would split In 5p."], "structure": {"cell": {"a": 8.152, "c": 5.849}, "sites": [["Ag", "2c", "1/3", "2/3", 0], ["Ag", "2d", "1/3", "2/3", 0.5], ["Ag", "6k", 0.3075, 0, 0.3395], ["In", "6k", 0.3461, 0, 0.819], ["Ga", "1a", 0, 0, 0]], "relaxed_in": "r²SCAN", "starting_structure": "a calculated one from the Alexandria database"}, "values": {"filled_shells": {"Ag 4d": {"electrons_per_atom": 9.8, "centre_eV": -5.33, "lower_mark_eV": -6.3, "upper_mark_eV": -4.3}, "In 5s": {"electrons_per_atom": 1.3, "centre_eV": -5.98, "lower_mark_eV": -8.9, "upper_mark_eV": -1.3}, "In 5p": {"electrons_per_atom": 2.4, "centre_eV": -3.59, "lower_mark_eV": -7.3, "upper_mark_eV": -0.7}, "Ga 4s": {"electrons_per_atom": 1.3, "centre_eV": -5.64, "lower_mark_eV": -9.3, "upper_mark_eV": -1.1}, "Ga 4p": {"electrons_per_atom": 2.1, "centre_eV": -3.54, "lower_mark_eV": -8.0, "upper_mark_eV": -0.6}}, "states_at_the_fermi_level_per_eV_per_atom": 0.27, "mean_states_per_eV_per_atom_in_ranges_from_the_fermi_level": {"−1.5 to 0 eV": 0.27, "−0.3 to 0 eV": 0.26, "0 to 0.3 eV": 0.29, "0 to 1.5 eV": 0.32}, "shares_at_the_fermi_level_percent": {"In 5p": 42, "In 5s": 18, "Ag 4d": 9, "Ga 4p": 6, "Ga 4s": 5, "the rest": 20}, "states_at_the_fermi_level_per_eV_per_atom_of_its_element": {"Ag 4d": 0.043, "In 5s": 0.14, "In 5p": 0.33, "Ga 4s": 0.23, "Ga 4p": 0.3}}, "ground_state": {"method": "r²SCAN", "program": "our DFT code", "energy_above_hull_meV_per_atom": 88, "magnetic_order": "none"}, "notes_on_the_results": {"notes": ["Within 1.5 eV of the Fermi level the density of states, per eV and atom and averaged over about 0.1 eV, is highest (0.39) at +1.05 eV. Within 1.5 eV of the Fermi level it is lowest (0.22) at −0.95 eV."]}, "run_times": {"this_property": ["Our DFT code, r²SCAN single point with density of states (17 atoms, 150 k-points, 1,100-point k-mesh for the density of states): 70 s on 16 vCPUs (Intel Xeon)."]}}